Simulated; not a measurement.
{"formula": "Mg2Cu4Ga3", "space_group": "Cmce", "property": "relaxed structure and formation energy", "method": {"name": "r²SCAN", "program": "dft", "known_error": "On alloys and other crystals with few anions or none in our tests, it missed measured formation enthalpies by 0.05 eV per atom and volumes by 1.5% on average. Its competing phases and elements may have used any of our builds. Put on one zero, their energies agreed within 0.13 meV per atom in nine of ten, but about one magnetic run in fifty ended in another state."}, "notes": ["A learned potential took the relaxation's first steps, and DFT finished it. No distortion of lower symmetry was looked for, except any that an order of spins or orbitals brings, so the crystal may be unstable against one.", "The hull is built from a list of measured and predicted phases of these elements, in the same method. Most of those were relaxed by a learned potential and then loosely by DFT, which in a few left the potential's cell as it was.", "In our tests the cohesive energies of 22 transition metals missed by 0.4 eV per atom on average, and a compound carries its elements' errors in proportion.", "The states at the Fermi level are averaged over about 0.1 eV.", "A label such as Cu1 counts that element's sites, in the structure's order.", "The formation energy is relative to hcp Mg, fcc Cu and α-Ga.", "Our list of phases has no other structure of this formula, so none was compared."], "structure": {"cell": {"a": 5.212, "b": 15.193, "c": 6.794}, "sites": [["Mg", "8f", 0, 0.0894, 0.3895], ["Cu", "8e", 0.25, 0.4226, 0.25], ["Cu", "8f", 0, 0.1623, 0.0105], ["Ga", "4a", 0, 0, 0], ["Ga", "8e", 0.25, 0.2555, 0.25]], "relaxed_in": "r²SCAN", "before_relaxation": {"source": "a calculated one from the Alexandria database", "space_group": "Cmce", "cell": {"a": 5.312, "b": 15.437, "c": 6.815}, "sites": [["Mg", "8f", 0, 0.0913, 0.3912], ["Cu", "8e", 0.25, 0.4227, 0.25], ["Cu", "8f", 0, 0.1612, 0.0134], ["Ga", "4a", 0, 0, 0], ["Ga", "8e", 0.25, 0.2562, 0.25]]}}, "values": {"formation_energy_eV_per_atom": -0.159, "energy_above_hull_meV_per_atom": 47, "cohesive_energy_eV_per_atom": 3.22, "band_gap_eV": 0.0, "states_at_fermi_level_per_eV_per_atom": 0.33, "unenhanced_sommerfeld_coefficient_mJ_per_K2_per_mol_of_atoms": 0.78, "density_g_per_cm3": 6.32, "volume_Å3_per_atom": 14.94, "magnetic_order": "none", "dimensions_of_bonding": 3, "is_polar": false, "nearest_neighbours_Å": {"Cu–Ga": 2.44, "Mg–Cu": 2.78}, "neighbours": {"Mg": "7 Cu at 2.78 to 3.00 Å, 5 Ga (1 at 2.97, 2 at 2.99 and 2 at 3.03 Å) and 3 Mg (1 at 3.11 and 2 at 3.22 Å)", "Cu1": "3 Ga (2 at 2.44 and 1 at 2.54 Å), 4 Cu (2 at 2.55 and 2 at 2.61 Å) and 4 Mg (2 at 2.78 and 2 at 3.00 Å)", "Cu2": "5 Ga (1 at 2.47, 2 at 2.52 and 2 at 2.53 Å), 2 Cu at 2.55 Å and 3 Mg (1 at 2.80 and 2 at 2.91 Å)", "Ga1": "6 Cu (4 at 2.44 and 2 at 2.47 Å) and 6 Mg (2 at 2.97 and 4 at 3.03 Å) [icosahedron]", "Ga2": "5 Cu (2 at 2.52, 2 at 2.53 and 1 at 2.54 Å), 2 Ga at 2.61 Å and 2 Mg at 2.99 Å"}, "lowest_mixture_of_other_formulas": [{"formula": "Mg2Cu6Ga5", "space_group": "Pm-3", "share_of_atoms": 0.619, "formation_energy_eV_per_atom": -0.191, "structure_is_from": "the Materials Project"}, {"formula": "Mg2Cu3Ga", "space_group": "P6_3/mmc", "share_of_atoms": 0.191, "formation_energy_eV_per_atom": -0.238, "structure_is_from": "Alexandria"}, {"formula": "MgCuGa", "space_group": "Cmcm", "share_of_atoms": 0.191, "formation_energy_eV_per_atom": -0.224, "structure_is_from": "our own calculations"}], "energy_above_that_mixture_meV_per_atom": 47}, "notes_on_the_results": {"notes": ["The relaxed crystal is itself among the listed phases, one from Alexandria.", "No lower state came from starting with parallel spins."]}, "run_times": {"relaxation_and_ground_state": ["The learned potential PET-MAD, first guess at the structure, which DFT may not use (18 atoms): 13 s on 4 vCPUs (Intel Xeon).", "r²SCAN single point, 2 runs (18 atoms): 21 s (144 k-points, light settings) and 31 s (48 k-points, spin-polarised) on 4 vCPUs (Intel Xeon).", "r²SCAN single point, 3 runs (18 atoms): from 9 s (320 k-points) to 19 s (144 k-points, spin-polarised, light settings) on 16 vCPUs, summing to 40 s.", "r²SCAN relaxation, 2 runs (18 atoms, 5 steps): 9 s (144 k-points) and 17 s (320 k-points) on 16 vCPUs (AMD EPYC).", "r²SCAN single point with band energies (18 atoms, 162 k-points, bands at 152 k-points): 15 s on 16 vCPUs (AMD EPYC).", "Together these used 26 vCPU-minutes."]}}